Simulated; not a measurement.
{"material": "amorphous Al₆₀Si₄₀ oxynitride with 50% N", "nominal_atomic_percent": {"Al": 25.42, "N": 28.81, "O": 28.81, "Si": 16.95}, "how_its_cells_were_made": "The learned potential PET-MAD-S 1.6 cooled 6 melts of about 98 atoms (starting temperature 3700 to 4200 K) at 81 to 92 K/ps, with its pressure corrected to DFT's, to 45% of their starting temperature, and then to 300 K in a few ps. VASP, in r²SCAN+rVV10 without spin, then relaxed each glass's atoms and volume at 0 K. Springs kept the hot anions from pairing. So fast a quench leaves more disorder than a real glass has, and the composition may really crystallise or unmix.", "cell": "Number 5 of 6. One cell's values scatter about the glass's.", "atoms_in_the_cell": {"Al": 26, "N": 28, "O": 29, "Si": 16}, "structure": {"method": "A learned potential's quench, last relaxed in r²SCAN+rVV10 by our DFT code.", "cubic_cell_side_angstrom": 10.328, "positions_angstrom": {"Al": [[6.95, 1.6, 2.46], [4.44, 7.22, 7.62], [4.78, 9.14, 3.27], [1.73, 10.06, 2.42], [8.86, 2.77, 3.82], [6.47, 4.64, 2.43], [9.71, 10.1, 7.27], [9.65, 0.83, 0.74], [3.8, 6.15, 2.7], [9.76, 2.77, 6.93], [9.69, 8.45, 9.26], [4.79, 3.46, 4.57], [1.01, 7.34, 4.11], [4.67, 4.04, 7.74], [6.35, 0.95, 5.03], [5.9, 2.78, 0.0], [8.15, 6.87, 3.92], [3.8, 10.27, 6.11], [5.32, 6.21, 4.84], [1.38, 6.6, 9.46], [0.68, 5.2, 2.65], [4.63, 0.05, 0.91], [7.91, 1.05, 8.94], [7.7, 9.1, 1.91], [2.34, 5.77, 6.51], [1.84, 9.82, 9.7]], "N": [[3.54, 1.45, 7.05], [9.87, 6.15, 3.97], [4.98, 4.93, 3.47], [1.08, 8.21, 10.28], [7.1, 6.07, 5.15], [9.9, 9.87, 5.46], [8.01, 8.64, 3.63], [10.1, 2.64, 0.84], [3.62, 0.11, 9.71], [0.95, 9.4, 7.99], [2.06, 2.34, 9.41], [8.58, 5.05, 0.02], [7.8, 3.33, 2.3], [0.91, 1.96, 6.18], [5.76, 3.9, 6.21], [7.65, 2.5, 9.95], [2.99, 3.02, 4.69], [7.99, 1.13, 4.07], [1.25, 1.03, 3.61], [4.78, 2.76, 9.01], [7.16, 9.96, 6.01], [0.31, 3.65, 3.64], [10.27, 3.91, 8.29], [1.16, 0.48, 0.84], [0.84, 8.51, 2.75], [2.75, 4.04, 7.33], [8.75, 3.78, 5.51], [8.84, 7.95, 0.79]], "O": [[2.26, 2.9, 1.93], [3.65, 8.79, 7.09], [6.03, 7.86, 7.58], [2.41, 6.98, 7.97], [4.86, 10.18, 4.72], [5.75, 4.47, 0.73], [6.63, 10.25, 8.64], [5.56, 1.55, 1.26], [6.51, 6.85, 0.01], [8.59, 8.71, 7.81], [4.05, 6.45, 0.98], [1.94, 5.01, 9.76], [1.65, 7.43, 5.74], [10.0, 6.6, 8.73], [7.9, 5.1, 7.66], [8.16, 0.43, 1.58], [5.73, 2.16, 3.87], [5.89, 9.34, 1.85], [7.49, 6.14, 2.29], [4.55, 7.48, 3.72], [0.86, 5.04, 6.0], [0.42, 6.13, 1.25], [4.09, 6.22, 6.15], [4.77, 5.71, 8.75], [9.28, 10.31, 9.57], [2.15, 9.83, 5.59], [8.87, 1.37, 7.48], [3.5, 9.86, 2.26], [2.15, 6.01, 3.32]], "Si": [[8.37, 9.87, 4.74], [2.51, 2.62, 6.29], [0.26, 7.76, 1.36], [1.98, 8.56, 6.91], [7.94, 6.47, 0.72], [8.61, 3.42, 0.65], [1.63, 3.84, 8.71], [9.18, 5.14, 8.7], [0.89, 0.54, 5.17], [6.99, 9.14, 7.49], [5.2, 5.88, 0.01], [1.4, 2.2, 0.66], [10.09, 4.75, 4.93], [1.79, 2.63, 3.52], [7.3, 4.72, 6.16], [3.6, 1.58, 8.82]]}}, "density": {"method": "The volume that VASP's r²SCAN+rVV10 gave after the learned potential's quench.", "known_error": "It was 4% from the measured density (root mean square) in 45 oxide glasses and dense films.", "g_per_cm3": 3.02}, "thermal_conductivity": {"method": "Calculated by the harmonic theory of Allen and Feldman, in r²SCAN+rVV10 without spin, by our plane-wave PAW DFT code. That relaxed the cell's atoms again at its volume, to 0.003 eV/Å, and found its force constants by perturbation theory, at 500 eV and Γ. They were interpolated to 4×4×4 wavevectors, with the long-ranged forces of the Born charges. A mode's diffusivity sums its couplings to the others by the heat flux, and we gave that sum's delta function a Gaussian's standard deviation of 1.7 meV, which is four spacings of the lower half of the modes. The modes have Bose–Einstein statistics, and the structure is frozen at every temperature. Anharmonicity, the long free paths of sound waves, any electrons' heat and a film's interfaces are left out.", "known_error": "It usually reads low, and it failed its check on films. For about 55 bulk oxide glasses at room temperature, it gave a median 0.8 of the measured value, and 0.65 to 1.1 for eight in ten. About a quarter of those were measured as diffusivities, which we multiplied by our own heat capacities. For 19 oxide and nitride films the median was 0.8 too, but that range was 0.5 to 1.6, and it predicted the changes between one laboratory's films no better than assuming none. In–Zn and In–Ga–Zn oxides read 0.45 to 0.75, and no oxide of Hf or Zr could be checked. Other temperatures are nearly unchecked, and the cold values can be much lower still, as Si₃N₄'s was at 100 K.", "cautions": ["Some of these results are doubtful; see the notes after them."], "at_300_k_w_per_m_k": 1.35, "along_x_y_and_z_at_300_k_w_per_m_k": [1.29, 1.38, 1.38], "by_temperature_w_per_m_k": {"100 K": 0.499, "150 K": 0.807, "200 K": 1.04, "250 K": 1.22, "300 K": 1.35, "400 K": 1.52, "500 K": 1.62, "600 K": 1.69}, "notes_on_the_results": {"cautions": ["In this cell, halving or doubling the Gaussian changes the value at 100 K by 14%."]}}, "dielectric_response": {"method": "Perturbation theory in r²SCAN+rVV10 by our DFT code, on a shifted 2×2×2 mesh, with the ions' part from the harmonic modes at Γ. One soft mode can dominate that part in a cell.", "known_error": "These weren't themselves checked against measurements. In 356 oxide cells both constants were a median 2% above those of a method in VASP, whose static constant erred by about 25% against measured oxides. That one was 1.6 to 1.8 times too high for five of nine films with much La or Zr, and only 0.4 to 0.6 of the four highest measured constants, those of Nb₂O₅, SrTa₂O₆, LaLuO₃ and a bismuth borate.", "electronic_dielectric_constant": 3.38, "static_dielectric_constant": 7.92, "mean_born_charges_e": {"Al": 2.75, "N": -2.31, "O": -1.96, "Si": 3.13}}, "run_times": ["r²SCAN+rVV10 relaxation, perturbation theory with a field and Allen–Feldman sums in our DFT code (99 atoms): 355 s on 16 vCPUs (AMD EPYC)."]}